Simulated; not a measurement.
{"formula": "Ba2HfO4", "space_group": "I4/mmm", "property": "point defect", "of": {"defect": "La on Ba's site"}, "method": {"name": "HSE06 supercell at one k-point, with the atoms held where r²SCAN left them after a search in PBEsol, and corrected for its size", "program": "VASP 6.6.1, with our DFT code for the band gap and the permittivities, and pydefect 0.10.1 for the correction", "known_error": "Twenty donors' levels were 0.13 eV from measured ones on average, but the eight deeper than 0.1 eV were 0.3 off and the worst 1.2."}, "notes": ["Charges from +1 to −1 were calculated, in a supercell of 63 atoms whose images lie 11.1 Å apart. There, at one mean-value k-point, away from Γ, VASP relaxed eight defect structures with PBEsol, and then, with r²SCAN, the best at each charge that the defect held. A relaxation stops, often at its first step in the second functional, once it is predicted to gain under 4 meV more in the first or 8 meV in the second, and that gain is counted. One that runs out of steps may have up to 50 meV left. The size correction (after Kumagai and Oba) uses a static permittivity of 19 to 34 by axis.", "Only the nearest neighbours are listed, so longer bonds may be left out.", "The remaining notes are on the crystal's structure and ground state.", "The gap in r²SCAN is typically 20 to 30% too narrow, by our tests."], "caution": "Some of these results are doubtful; see the notes after them.", "structure": {"cell": {"a": 4.166, "c": 13.482}, "sites": [["Ba", "4e", 0, 0, 0.3524], ["Hf", "2a", 0, 0, 0], ["O", "4c", 0, 0.5, 0], ["O", "4e", 0, 0, 0.1561]], "relaxed_in": "r²SCAN", "starting_structure": "a calculated one from the Materials Project"}, "values": {"host_band_gap_eV": 4.85, "stable_charges": null, "transition_levels": [{"charges": "+1/0", "above_valence_band_eV": null, "below_conduction_band_eV": null}]}, "ground_state": {"method": "r²SCAN", "program": "our DFT code", "energy_above_hull_meV_per_atom": 0, "magnetic_order": "none"}, "notes_on_the_results": {"notes": ["VASP then ran HSE06 on two of the defect's structures and on the perfect cell, with the atoms held. Those are the states that were stable in r²SCAN or might become so, and the hybrid hasn't tested any other charge. The valence-band top is the perfect cell's highest level, moved by r²SCAN's step from its k-point to the true top, and the gap of 4.9 eV is HSE06's by our DFT code. These values leave out spin–orbit coupling, which hardly changes the ground state's gap.", "The study in r²SCAN has these doubts. At a charge of 0 the electron settles on La, whose empty 4f levels r²SCAN puts too low, so that charge's energy and levels aren't settled. The hybrid ran only on its structures, so a level beside a charge of 0 isn't settled here either.", "As the Fermi level rises through the gap, the defect's charge seems to go from +1 to 0. (+1/0) isn't settled: at a charge of 0, the study in r²SCAN, with self-interaction taken out, traps its electron, and the hybrid binds it less than that study does, and by under 0.6 eV if at all, on a structure from that study. It isn't known whether the defect can turn negative.", "Counting from the valence-band top, the study from r²SCAN's energies, in the same gap, has (+1/0) at 4.51 eV. That study's energy at a charge of 0 isn't plain r²SCAN's, whose self-interaction tends to spread a carrier. The trapped electron's energy is taken from its orbital, as calculated in the same structure without that carrier. Not all of that study's levels are settled.", "At a charge of +1, it has 9 O at 2.51 to 2.90 Å, where Ba had 9 O at 2.65 to 2.95 Å.", "With self-interaction taken out, the study in r²SCAN traps an electron 0.35 eV from the conduction-band bottom, at a charge of 0. Methods can differ by half an eV or more on such a carrier, even on one structure.", "Where La has a partly filled d or f shell, its levels are less sure, since its structures and spins are r²SCAN's, and a hybrid too can misplace such a shell. At a charge of −1 the extra electrons spread widely from each of the search's usual starting structures that settled in PBEsol, whose conduction band lies too low. So four distorted starting structures were relaxed again at a k-point where that band lies 0.11 eV higher. None gave a settled structure with those electrons localised in the gap. A DX centre isn't ruled out.", "These further numbers aren't settled. A state at a charge of 0 isn't counted, since a carrier is bound less than in r²SCAN with its self-interaction taken out. If it is counted, then by HSE06's own states, at +1 and 0, (+1/0) lies 0.35 eV inside the conduction band.", "No starting structure put a second electron into the first one's distortion, so a state with two may lie lower than any here, which would deepen its level or add one.", "HSE06 often makes so wide a gap too narrow, by a few tenths of an eV or, in the widest, by over 2 eV, so levels may lie further from one edge or both than is given, and one just inside the true gap may be missed."]}, "run_times": {"this_property": ["Our DFT code, r²SCAN single point (7 atoms, 72 k-points): 5 s on 4 vCPUs (AMD EPYC).", "Our DFT code, HSE06 single point with band energies (7 atoms, 75 k-points, bands at 6 k-points): 46 s on 16 vCPUs (AMD EPYC).", "Our DFT code, r²SCAN single point with band energies (7 atoms, 147 k-points, bands at 4 k-points): 6 s on 4 vCPUs (AMD EPYC).", "Our DFT code, r²SCAN DFPT Γ-point phonons, permittivity and Born charges with their ground state (7 atoms, 72 k-points, further k-points of its own for the field's response): 35 s on 4 vCPUs (AMD EPYC).", "pydefect, finite-size charge corrections, 15 runs: 2 to 3 s each on 4 vCPUs (AMD EPYC), summing to 35 s.", "Its runs, timed or not, include those on the perfect crystal, and the semilocal search for the defect's structures."]}}